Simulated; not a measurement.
{"formula": "W2Ru5ZnB2", "space_group": "P4/mbm", "property": "Mössbauer parameters", "of": {"nucleus": "99Ru"}, "method": {"name": "r²SCAN", "program": "dft", "known_error": "In our tests its isomer shifts missed 11 measured ones by 0.06 mm/s on average, of a range of 1.9."}, "notes": ["The parameters are for atoms at rest. Velocities are for the γ ray of 89.4 keV. The coupling is eQVzz, for the excited level's tabulated quadrupole moment Q of +231 mb (Stone, IAEA, INDC(NDS)-0833, 2021). A site's number counts its element's sites in the structure's order.", "The isomer shift is against Ru metal, from the density at the nucleus by a straight line that is fitted to the measured shifts of 11 sites. Four of those are complex ions, which we calculated in salts of our own choice. We haven't compared this nucleus's calculated couplings with measured ones.", "Spin–orbit coupling is left out, which can move the gradients at and beside W. In our tests it moved some heavy elements' by next to nothing, and Bi's in Bi₂Se₃ by over half.", "Where the asymmetry is near 1, the signs and Vzz's axis say little."], "structure": {"cell": {"a": 9.235, "c": 2.896}, "sites": [["W", "4g", 0.1785, 0.6785, 0], ["Ru", "2c", 0, 0.5, 0.5], ["Ru", "8j", 0.0684, 0.2166, 0.5], ["Zn", "2a", 0, 0, 0], ["B", "4g", 0.3738, 0.8738, 0]], "relaxed_in": "r²SCAN", "starting_structure": "a calculated one from the Alexandria database"}, "values": {"sites": {"Ru1": {"isomer_shift_mm_per_s": -0.09, "quadrupole_coupling_mm_per_s": 0.14, "Vzz_1e21_V_per_m2": 1.8, "asymmetry": 0.95, "Vzz_axis": "along c"}, "Ru2": {"isomer_shift_mm_per_s": -0.23, "quadrupole_coupling_mm_per_s": 0.21, "Vzz_1e21_V_per_m2": 2.69, "asymmetry": 0.41, "Vzz_axis": "at right angles to c"}}, "mean_isomer_shift_mm_per_s": -0.2}, "ground_state": {"method": "r²SCAN", "program": "dft", "energy_above_hull_meV_per_atom": 0, "magnetic_order": "none"}, "notes_on_the_results": {"notes": ["By Löwdin's projections, Ru1's d orbitals hold 7.22 electrons, and dxy + dx²−y² − (dxz + dyz)/2 − dz² is −0.01, with z along the axis of Vzz; Ru2's d orbitals hold 7.37 electrons, and dxy + dx²−y² − (dxz + dyz)/2 − dz² is +0.04, with z along the axis of Vzz. These counts move charge from anions to cations, so they compare only between sites with like neighbours, and to about 0.03 electron. A positive imbalance makes Vzz more positive, but uneven p orbitals, which aren't counted, often outweigh it."]}, "run_times": {"this_property": ["r²SCAN single point with electric field gradients, 2 runs (20 atoms): 12 s (352 k-points) and 20 s (750 k-points) on 16 vCPUs (AMD EPYC).", "r²SCAN single point (20 atoms, 352 k-points): 18 s on 16 vCPUs (AMD EPYC).", "Together these used 13 vCPU-minutes."]}}